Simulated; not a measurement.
{"formula": "SrFeTeO6", "space_group": "C2", "property": "surface energy and band edges", "of": {"face": "(1 1 1)", "terminations": ["0.5 O (out of 2 O), with 2 O at 1.30 Å and Fe at 1.78 Å beneath it as cut", "1.5 O (out of 2 O), with Te at 0.47 Å beneath it as cut"]}, "method": {"name": "r²SCAN on a slab, with HSE06 for the band edges that are marked so", "program": "dft", "known_error": "We haven't tested such a face's values against measurement."}, "notes": ["The slab was started in the crystal's magnetic order, and no other was tried at the face.", "The moments are sizes, for each element's outermost atoms, however deep those lie. Each is within a sphere whose radius is about 0.4 of its atom's shortest bond, so a change in that bond at the face changes the value by that alone.", "The cut shares one plane's atoms unevenly between the two sides, and a face that ends in a whole plane can have very different values.", "The cut breaks 4.2 Fe–O (1.86 to 1.88 Å), 4.2 Sr–O (2.55 Å) and 4.2 Te–O (1.89 to 1.95 Å) bonds per nm², for the two new faces together.", "The slab's two sides differ, so its energy and stress are their means, and any pair of numbers is in the order of the terminations.", "The slab's atoms weren't shaken in DFT, so any distortion that orders the orbitals at the face may have been missed. In our tests with a U on six faces whose ions have a choice of orbitals, shaking lowered two surface energies, by 12 and 23%.", "The slab is bare and stoichiometric. A learned potential (PET-OMat) chose its cut and starting positions, from which r²SCAN relaxed it, with its middle held. A reconstruction may have been missed.", "The values leave out spin–orbit coupling.", "The remaining notes are on the crystal's structure and ground state.", "r²SCAN can choose the wrong magnetic order, or give one to a crystal that really has none."], "caution": "Some of these results are doubtful; see the notes after them.", "structure": {"cell": {"a": 5.256, "b": 8.669, "c": 5.403, "beta": 91.94}, "sites": [["Sr", "2a", 0, 0, 0], ["Fe", "2b", 0, 0.6732, 0.5], ["Te", "2b", 0, 0.3341, 0.5], ["O", "4c", 0.1165, 0.5109, 0.6976], ["O", "4c", 0.1808, 0.1992, 0.7161], ["O", "4c", 0.1906, 0.8176, 0.6874]], "relaxed_in": "r²SCAN", "starting_structure": "a calculated one from the Open Quantum Materials Database", "slab": {"atoms": 108, "thickness_A": 20.4, "surface_cell": {"a": 7.47, "b": 10.14, "gamma": 107.5}}}, "values": {"mean_surface_energy_J_per_m2": 0.85, "ionisation_energy_eV": null, "electron_affinity_eV": null, "mean_tensile_surface_stress_averaged_over_directions_N_per_m": 0.7, "outer_atoms_move_out_from_slab_middle_A": [{"O": -1.06}, {"O": {"least": -0.07, "greatest": 0.15}}], "moment_within_spheres_of_topmost_atoms_μB": [{"Fe": 2.88}, {"Fe": {"least": 2.87, "greatest": 3.74}}], "their_moment_within_spheres_in_the_crystal_μB": [{"Fe": 3.12}, {"Fe": 3.12}]}, "ground_state": {"method": "r²SCAN", "program": "dft", "energy_above_hull_meV_per_atom": 0, "magnetic_order": "antiferromagnetic"}, "notes_on_the_results": {"notes": ["Once relaxed, the slab seems to have an electric field inside, which tilts its levels from one face to the other. So its levels are unreliable, and aren't given as values.", "Relaxing forms new O–O bonds of 1.29 Å.", "It moves O atoms by up to 1.6 Å, so the values are of a face that has rearranged, and may no longer end as it was cut.", "In r²SCAN+U (U = 2.5 eV on Fe) the crystal has a gap of 0.49 eV. Here it's relaxed and cut without the U, which our slabs keep only for closed shells, or for magnets with a clear gap. The slab's d or f electrons may still have settled in other orbitals than the crystal's, which isn't checked directly.", "Another cut of this face gives 0.81 J/m², as the mean of its two sides.", "The remaining notes are on the crystal's structure and ground state.", "Without a U, the gap in r²SCAN of a compound with moments on an open d shell can be several times too narrow."]}, "run_times": {"this_property": ["The learned potential PET-OMat, first guess at the structure, which DFT may not use (18 atoms): 10 s on 4 vCPUs (AMD EPYC).", "The learned potential PET-OMat, screening and relaxations of candidate slabs, 6 runs: from 86 s (at most 96 atoms, 1 face) to 9.0 min (at most 96 atoms, 13 faces) on 16 vCPUs (AMD EPYC), summing to 23 min.", "r²SCAN single point, 36 runs (spin-polarised): from 23 s (18 atoms, 144 k-points) to 45 min (108 atoms, 48 k-points, cell with vacuum) on 16 vCPUs, summing to 3.6 h.", "r²SCAN single point, 2 runs (18 atoms, 120 k-points, spin-polarised): 55 to 73 s each on 4 vCPUs (Intel Xeon 6975P-C).", "r²SCAN single point, 2 runs (spin-polarised): 3 s (18 atoms, 120 k-points) and 6 s (72 atoms, 12 k-points, cell with vacuum) on one H100 GPU.", "r²SCAN relaxation in a fixed cell, 9 runs (spin-polarised, cell with vacuum): from 82 s (72 atoms, 9 k-points, 5 steps) to 6.8 min (54 atoms, 56 k-points, 8 steps) on 16 vCPUs (AMD EPYC), summing to 41 min.", "r²SCAN single point with band energies, 4 runs (spin-polarised): from 19 s (18 atoms, 72 k-points, bands at 1 k-point) to 6.4 min (108 atoms, 12 k-points, bands at 17 k-points, cell with vacuum) on 16 vCPUs, summing to 18 min.", "r²SCAN single point with band energies (18 atoms, 32 k-points, bands at 1 k-point, spin-polarised): 23 s on 4 vCPUs (Intel Xeon).", "HSE06 single point with band energies (18 atoms, 32 k-points, bands at 3 k-points, spin-polarised): 63 s on 16 vCPUs (Intel Xeon).", "HSE06 single point, 3 runs (72 atoms, spin-polarised, cell with vacuum): from 4.1 min (4 k-points) to 16 min (6 k-points) on 16 vCPUs, summing to 27 min.", "HSE06 single point (36 atoms, 16 k-points, spin-polarised, cell with vacuum): 2.4 h on 16 vCPUs (AMD EPYC).", "Together these used 126 vCPU-hours and 9 s of an H100.", "These runs were for 9 cuts of its faces together."]}}